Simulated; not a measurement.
{"formula": "Fe3PtSb8", "space_group": "P2/m", "property": "band gap", "method": {"name": "HSE06, without phonons or spin–orbit coupling", "program": "dft", "known_error": "In our tests HSE06 closed several narrow gaps, of up to 0.3 eV, and an optical one of 0.75 eV. A zero can also be false where the real crystal has a lower symmetry."}, "notes": ["The run keeps the crystal's symmetry, so it could miss a gap that needs orbitals or charges to order.", "The remaining notes are on the crystal's structure and ground state.", "r²SCAN puts the magnetic metals Cr, Fe and Co too low in energy beside many of their compounds, so one that has been made can seem unstable, most of all where that element is among its competing phases.", "r²SCAN can give a metal moments that are too large, or that the real one lacks, and can choose the wrong order."], "caution": "The crystal's structure or ground state is in some doubt; see the notes after the results.", "values": {"band_gap_eV": 0.0}, "structure": {"cell": {"a": 5.6, "b": 3.559, "c": 13.079, "beta": 89.72}, "sites": [["Fe", "1a", 0, 0, 0], ["Fe", "2n", 0.4998, 0.5, 0.7509], ["Pt", "1c", 0, 0, 0.5], ["Sb", "2m", 0.2023, 0, 0.6863], ["Sb", "2m", 0.2065, 0, 0.1794], ["Sb", "2n", 0.3029, 0.5, 0.9282], ["Sb", "2n", 0.3137, 0.5, 0.4254]], "relaxed_in": "r²SCAN", "starting_structure": "a calculated one, made by putting other elements into a structure from the Materials Project or the Crystallography Open Database and relaxing it with the learned potential PET-OMat"}, "ground_state": {"method": "r²SCAN", "program": "dft", "energy_above_hull_meV_per_atom": 71, "band_gap_eV": 0.0, "band_gap_with_spin_orbit_eV": 0.0, "magnetic_order": "antiferromagnetic", "kind_of_order_is_decided_in_this_method": false}, "notes_on_the_results": {"notes": ["The remaining notes are on the crystal's structure and ground state.", "The magnetic order is undecided, since the lowest states are too close to rank with confidence."]}, "run_times": {"this_property": ["HSE06 single point with band energies, unfinished (24 atoms, 36 k-points, bands at 12 k-points, spin-polarised): 10 h on 32 vCPUs (Intel Xeon).", "HSE06 single point (24 atoms, 36 k-points, spin-polarised): 86 min on 32 vCPUs (AMD EPYC).", "HSE06 single point with band energies (24 atoms, 36 k-points, bands at 12 k-points, spin-polarised): 3.0 min on 32 vCPUs (AMD EPYC).", "Together these used 367 vCPU-hours."]}}